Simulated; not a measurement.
{"formula": "SrPdO2", "space_group": "Cmme", "property": "relaxed structure and formation energy", "method": {"name": "r²SCAN", "program": "dft", "known_error": "On oxides and halides in our tests, it missed measured formation enthalpies by 0.07 eV per atom and volumes by 1% on average. Its competing phases and elements may have used any of our builds. Put on one zero, their energies agreed within 0.13 meV per atom in nine of ten, but about one magnetic run in fifty ended in another state."}, "notes": ["The hull is built from a list of measured and predicted phases of these elements, in the same method. Most of those were relaxed by a learned potential and then loosely by DFT, which in a few left the potential's cell as it was.", "In our tests the cohesive energies of 22 transition metals missed by 0.4 eV per atom on average, and a compound carries its elements' errors in proportion.", "The states at the Fermi level are averaged over about 0.1 eV.", "A label such as O1 counts that element's sites, in the structure's order.", "The formation energy is relative to fcc Sr (ferromagnetic in r²SCAN, unlike the real metal; the moments lower that metal by about 8 meV per Sr atom), fcc Pd (ferromagnetic in r²SCAN, unlike the real metal; the moments lower that metal by about 10 meV per Pd atom) and O₂ molecules.", "Our list of phases has no other structure of this formula, so none was compared."], "structure": {"cell": {"a": 8.045, "b": 8.151, "c": 3.453}, "sites": [["Sr", "4c", 0, 0, 0], ["Pd", "4f", 0.25, 0.25, 0.5], ["O", "4b", 0.25, 0, 0.5], ["O", "4g", 0, 0.25, 0.4468]], "relaxed_in": "r²SCAN", "before_relaxation": {"source": "a calculated one from the Alexandria database", "space_group": "Cmme", "cell": {"a": 7.813, "b": 8.5, "c": 3.62}, "sites": [["Sr", "4c", 0, 0, 0], ["Pd", "4f", 0.25, 0.25, 0.5], ["O", "4b", 0.25, 0, 0.5], ["O", "4g", 0, 0.25, 0.3531]]}}, "values": {"formation_energy_eV_per_atom": -1.812, "energy_above_hull_meV_per_atom": 81, "cohesive_energy_eV_per_atom": 4.71, "band_gap_eV": 0.0, "states_at_fermi_level_per_eV_per_atom": 0.38, "unenhanced_sommerfeld_coefficient_mJ_per_K2_per_mol_of_atoms": 0.89, "density_g_per_cm3": 6.63, "volume_Å3_per_atom": 14.15, "magnetic_order": "none", "dimensions_of_bonding": 3, "is_polar": false, "nearest_neighbours_Å": {"Pd–O": 2.02, "Sr–O": 2.56}, "neighbours": {"Sr": "8 O (2 at 2.56, 4 at 2.65 and 2 at 2.79 Å) [SrO₈ cube]", "Pd": "4 O (2 at 2.02 and 2 at 2.04 Å) [PdO₄ square]", "O1": "2 Pd at 2.04 Å (180° apart) and 4 Sr at 2.65 Å", "O2": "2 Pd at 2.02 Å (170° apart) and 4 Sr (2 at 2.56 and 2 at 2.79 Å)"}, "shortest_distances_of_other_pairs_Å": {"Sr–Pd": 3.34, "Sr–Sr": 3.45, "Pd–Pd": 3.45}, "lowest_mixture_of_other_formulas": [{"formula": "Sr2PdO3", "space_group": "Immm", "share_of_atoms": 0.6, "formation_energy_eV_per_atom": -2.283, "structure_is_from": "the Materials Project"}, {"formula": "SrPd3O4", "space_group": "Pm-3n", "share_of_atoms": 0.4, "formation_energy_eV_per_atom": -1.309, "structure_is_from": "the Materials Project"}], "energy_above_that_mixture_meV_per_atom": 81}, "notes_on_the_results": {"notes": ["DFT reaches this structure both by itself and after a learned potential has taken the relaxation's first steps. No distortion of lower symmetry was looked for, except any that an order of spins or orbitals brings, so the crystal may be unstable against one.", "Through its 8 O, Sr shares faces with 2 Sr, edges with 4 Sr and 8 Pd, and corners with 8 Sr. Through its 4 O, Pd shares edges with 8 Sr, and corners with 4 Pd (Pd–O–Pd 170 to 180°).", "No lower state came from starting with parallel or opposed spins."]}, "run_times": {"relaxation_and_ground_state": ["The learned potential PET-MAD, first guess at the structure, which DFT may not use (8 atoms): 15 s on 4 vCPUs (AMD EPYC).", "r²SCAN single point, 12 runs: from 7 s (8 atoms, 168 k-points, light settings) to 22 s (8 atoms, 720 k-points) on 4 vCPUs (AMD EPYC), summing to 2.6 min.", "r²SCAN relaxation (8 atoms, 350 k-points, 8 steps): 10 s on 16 vCPUs (AMD EPYC).", "r²SCAN relaxation (8 atoms, 128 k-points, 7 steps): 13 s on 4 vCPUs (AMD EPYC).", "r²SCAN single point with band energies (8 atoms, 384 k-points, bands at 303 k-points): 9 s on 16 vCPUs (AMD EPYC).", "Together these used 17 vCPU-minutes."]}}